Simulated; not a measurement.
{"formula": "LiSrAl3N4", "space_group": "P-1", "property": "an insulator's band gap by Slater's half-occupation idea, a semilocal stand-in for GW", "method": {"name": "the DFT-1/2 method, starting from the crystal as relaxed in r²SCAN", "program": "VASP 6.6.1; Quantum ESPRESSO 7.5 for the free atoms' tabulated potentials", "run_in": "PBEsol-1/2", "in_general": "Ferreira, Marques and Teles's method (2008) adds to PBEsol the change in an atom's potential on losing half an electron, cut off to give the widest gap. It is self-consistent, without spin–orbit coupling. Against Tran and Blaha's measured gaps (2017), ours average 0.3 eV too wide for 32 semiconductors (at worst 1.0), and too narrow for five wide-gap oxides (0.5), seven wide-gap halides (1.0), and copper(I) oxide and halides (0.9). Quantum ESPRESSO's atomic code gives that change in the potential, and VASP the levels. Our own scripts trim the change, add it to the PAW data, choose the shells and radii, and find the band edges.", "caveats": ["Its base functional and its rule for d shells were kept here partly because the alternatives overshot measured gaps further, and this crystal may have been among those compared."]}, "values": {"band_gap_in_PBEsol-1/2_in_eV": 5.11, "excess_of_the_least_direct_gap_over_the_band_gap_in_PBEsol-1/2_in_eV": 0.24}, "structure": {"cell": {"a": 5.838, "b": 7.473, "c": 9.917, "alpha": 83.63, "beta": 76.83, "gamma": 79.59}, "sites": [["Li", "2i", 0.0313, 0.1738, 0.3881], ["Li", "2i", 0.2897, 0.3203, 0.8552], ["Sr", "2i", 0.4762, 0.1159, 0.1283], ["Sr", "2i", 0.4957, 0.366, 0.3727], ["Al", "2i", 0.031, 0.939, 0.1244], ["Al", "2i", 0.0524, 0.4543, 0.6232], ["Al", "2i", 0.0635, 0.7035, 0.8669], ["Al", "2i", 0.3216, 0.057, 0.6003], ["Al", "2i", 0.325, 0.5597, 0.1019], ["Al", "2i", 0.3318, 0.7915, 0.3525], ["N", "2i", 0.1144, 0.4171, 0.2202], ["N", "2i", 0.1263, 0.145, 0.9957], ["N", "2i", 0.1507, 0.6324, 0.4716], ["N", "2i", 0.1589, 0.9093, 0.7387], ["N", "2i", 0.3018, 0.7908, 0.1674], ["N", "2i", 0.331, 0.2952, 0.6438], ["N", "2i", 0.3373, 0.0228, 0.4117], ["N", "2i", 0.3488, 0.5686, 0.9075]], "relaxed_in": "r²SCAN", "starting_structure": "a calculated one from the Materials Project"}, "notes_on_the_results": {"notes": ["Band gap in PBEsol-1/2, by VASP, on the structure that r²SCAN gave: 5.11 eV, indirect, from a point near k = (0.13, 0.32, 0.5) to the zone-boundary point k = (0.5, 0.5, 0.5). The least direct gap is 5.35 eV, at Γ. Here k is in the reciprocal axes of the conventional cell.", "In plain PBEsol, the valence top's projection on the atoms' orbitals is 96% N p. Half an electron was taken from N 2p.", "The radius was scanned on a coarser k-mesh, where plain PBEsol gives a gap of 2.82 eV. With N 2p's potential cut off at 1.33, 1.55 and 1.82 Å, the gap is 4.67, 5.05 and 5.04 eV, so 1.67 Å was taken, at the peak of a curve through those.", "With the correction, the projection is 96% N p at the valence top, and 59% Sr d and 21% Al p at the conduction bottom.", "Band gap in r²SCAN itself, by our DFT code in the ground state: 3.45 eV, indirect, from a point near k = (0.13, 0.33, 0.5) to the zone-boundary point k = (0.5, 0.5, 0.5)."]}, "run_times": {"this_calculation": ["VASP, PBEsol-1/2 ground state and band-edge search, with the coarser runs that choose the correction (36 atoms, 30 k-points): 24 min on 16 vCPUs (AMD EPYC)."]}}